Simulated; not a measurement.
{"formula": "Zn4O3S", "space_group": "I-42m", "property": "lattice thermal conductivity", "of": {"temperature_K": 300}, "method": {"name": "the phonons' Boltzmann equation with three-phonon, four-phonon and isotope scattering, and wave-like tunnelling between branches, on forces from r²SCAN", "program": "The DFT code, phono3py 4.13 and FourPhonon 1.3, with our own scripts for the force constants", "known_error": "In our test of r²SCAN near 300 K on 44 crystals that are bonded in three dimensions, it lay typically 13% above single crystals' measured values and 50% above polycrystals', and one in ten was off by a factor of 2."}, "notes": ["The crystal is taken as perfectly ordered, and any mixing of its elements on one kind of site, as in a solid solution, would usually lower the conductivity, and greatly if their masses differ widely.", "The conductivity is a mean over directions, for the perfect lattice as it is at 0 K, whether or not that survives to this temperature.", "The force constants were fitted to the forces in 140 randomly displaced supercells, with Born charges found by perturbation theory with r²SCAN.", "The strongest bonds set the cubic forces' share, which says little of a loosely held atom.", "The carriers' medians are weighted by the heat that each mode carries, and that of the free path needn't be the product of the other two. These medians follow whichever modes still carry the heat, so more scattering can raise them.", "Branches are counted from the lowest at each wavevector.", "The phonons' mesh has 1,210 wavevectors, and a listed mode's share of the heat is that of all its equivalent wavevectors together. The modes nearest Γ also stand for the longer waves that the mesh misses, so their shares, and those of the lowest frequencies, depend on the mesh.", "Tunnelling between branches is in the conductivity, and is left out of the shares of the heat and of the medians.", "The grains' walls are taken to scatter every phonon. The values by axis within one grain have the bulk crystal's tunnelling.", "Wavevectors q are in the reciprocal axes of the conventional cell.", "The remaining notes are on the crystal's structure and ground state.", "The gap of an oxide of Zn, Cd, In or tetravalent Sn in r²SCAN is often half the real one."], "structure": {"cell": {"a": 4.782, "c": 9.38}, "sites": [["Zn", "8i", 0.2231, 0.2231, 0.1367], ["O", "2a", 0, 0, 0], ["O", "4d", 0, 0.5, 0.25], ["S", "2b", 0, 0, 0.5]], "relaxed_in": "r²SCAN", "starting_structure": "a calculated one from the Open Quantum Materials Database"}, "values": {"conductivity_W_per_m_K": 23, "conductivity_by_axis_W_per_m_K": {"a": 24, "b": 24, "c": 21}, "isotopically_pure_conductivity_W_per_m_K": 24, "conductivity_in_100_nm_grains_W_per_m_K": 9.8, "conductivity_by_axis_within_one_100_nm_grain_W_per_m_K": {"a": 10, "b": 10, "c": 9.1}, "frequency_below_which_heat_is_carried_in_100_nm_grains_cm-1": {"50%": 76, "90%": 164}, "percent_of_heat_by_the_lowest_three_branches_in_100_nm_grains": 66, "lattice_thermal_diffusivity_mm2_per_s": 8.9, "isochoric_heat_capacity_MJ_per_m3_K": 2.58, "heat_carriers": {"median_free_path_nm": 170, "median_speed_km_per_s": 3.0, "median_lifetime_ps": 50, "percent_of_heat_capacity_that_carries_half_the_heat": 0.9}, "frequency_below_which_heat_is_carried_cm-1": {"50%": 56, "90%": 138}, "percent_of_heat_by_frequency_cm-1": {"0 to 20": 5, "20 to 40": 23, "40 to 60": 27, "60 to 80": 20, "80 to 100": 8, "100 to 120": 2, "120 to 140": 4, "140 to 160": 3, "160 to 180": 4, "over 180": 3}, "percent_of_heat_by_branch": {"1": 29, "2": 29, "3": 25, "4": 1, "5": 2, "6": 2, "7 to 24": 12}, "modes_that_carry_the_most_heat": [{"branch": 3, "at": "q = (1/11, 0, 1/5)", "equivalent_wavevectors": 8, "frequency_cm-1": 56, "speed_km_per_s": 5.7, "lifetime_ps": 87, "percent_of_heat": 5.1}, {"branch": 3, "at": "q = (1/11, 0, 0)", "equivalent_wavevectors": 4, "frequency_cm-1": 34, "speed_km_per_s": 5.4, "lifetime_ps": 170, "percent_of_heat": 4.7}, {"branch": 1, "at": "q = (1/11, 0, 0)", "equivalent_wavevectors": 4, "frequency_cm-1": 18, "speed_km_per_s": 2.9, "lifetime_ps": 480, "percent_of_heat": 3.9}, {"branch": 3, "at": "q = (1/11, 1/11, 0)", "equivalent_wavevectors": 4, "frequency_cm-1": 52, "speed_km_per_s": 5.7, "lifetime_ps": 120, "percent_of_heat": 3.4}, {"branch": 2, "at": "q = (1/11, 0, 0)", "equivalent_wavevectors": 4, "frequency_cm-1": 20, "speed_km_per_s": 3.1, "lifetime_ps": 300, "percent_of_heat": 2.9}, {"branch": 3, "at": "q = (1/11, 1/11, 1/5)", "equivalent_wavevectors": 8, "frequency_cm-1": 73, "speed_km_per_s": 6.0, "lifetime_ps": 46, "percent_of_heat": 2.6}, {"branch": 3, "at": "q = (0, 0, 1/5)", "equivalent_wavevectors": 2, "frequency_cm-1": 39, "speed_km_per_s": 5.4, "lifetime_ps": 130, "percent_of_heat": 2.2}, {"branch": 2, "at": "q = (1/11, 0, 1/5)", "equivalent_wavevectors": 8, "frequency_cm-1": 35, "speed_km_per_s": 3.5, "lifetime_ps": 99, "percent_of_heat": 2.2}], "heat_capacity_weighted_anharmonic_linewidth_percent_of_frequency": 1.3, "cubic_forces_at_classical_thermal_displacements_percent_of_harmonic": 21, "four_phonon_percent_of_heat_carrying_phonons_scattering": 11, "tunnelling_percent_of_conductivity": 1}, "ground_state": {"method": "r²SCAN", "program": "dft", "energy_above_hull_meV_per_atom": 68, "magnetic_order": "none"}, "notes_on_the_results": {"notes": ["The conductivity would be 13% higher without four-phonon scattering, and 1% lower in the relaxation-time approximation.", "Our own correction for the longest sound waves, which phono3py's mesh samples poorly, gives 13% of the conductivity.", "By the fitted force constants, the lowest optical mode at Γ is 113 cm⁻¹, with 88% of its kinetic energy on Zn; and the lowest mode of the waves that double the cell, at q = (1/2, 1/2, 0), is 77 cm⁻¹, with 80% of its kinetic energy on Zn and 12% on S.", "A separate calculation of its harmonic spectrum, by frozen waves, found no imaginary mode at its own wavevectors."]}, "run_times": {"this_property": ["Drawing of randomly displaced supercells: 2 s on 4 vCPUs (AMD EPYC).", "r²SCAN single point, 134 runs: from 12 s (24 atoms, 16 k-points) to 28 s (40 atoms, 12 k-points) on 4 vCPUs (AMD EPYC), summing to 43 min.", "r²SCAN single point, 10 runs: from 9 s (40 atoms, 16 k-points) to 20 s (40 atoms, 36 k-points) on 16 vCPUs (AMD EPYC), summing to 2.2 min.", "r²SCAN DFPT permittivity and Born charges with their ground state (8 atoms, 200 k-points, further k-points of its own for the field's response): 16 s on 16 vCPUs (AMD EPYC).", "phono3py and FourPhonon, phonon Boltzmann transport with three-phonon scattering and randomly sampled four-phonon processes, after a fit of force constants to given forces (8 atoms, 1,210 three-phonon q-points): 2.7 min on 16 vCPUs (AMD EPYC).", "Together these used 4.3 vCPU-hours."]}}